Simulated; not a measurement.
{"guest": "In", "face": "IrSi(011)", "about": "In in place of Si, from the face inwards. That bears on whether it gathers at the face of a growing film of IrSi, or is buried in it. The face was cut from the crystal with a = 5.56, b = 3.29, c = 6.27 Å, with Si outermost.", "method": "Plane-wave PAW DFT in VASP 6.6.1, with its usual datasets at 450 eV. rev-vdW-DF2 made the structures, from the proposals of the learned potential PET-MAD. RPBE, BEEF-vdW and r²SCAN+rVV10 are single points on those, with all lengths scaled to each one's own lattice. The face is an ideal one, in a small cell with no other defect, and energies are electronic unless they say otherwise. The slab is Ir32Si32, 10.3 Å thick with its lowest 20 atoms held, in a cell of 0.79 nm² by 24.1 Å. Its k-mesh is 3×3 for structures and 4×4 shifted for energies, which are extrapolated from a Gaussian smearing of 0.2 eV, and have a dipole correction. The slab's runs have no spin, and each state was tested for a magnet from one start in rev-vdW-DF2. Against rev-vdW-DF2's, lengths are +0.6% in RPBE, +0.3% in BEEF-vdW, -0.5% in r²SCAN+rVV10. The guest is counted from InH3 less 3/2 H2, in the gas, and the atom that it replaces from solid Si, which needn't be in equilibrium with this compound.", "search": "One Si atom was replaced in each of 4 of its planes. At each site, PET-MAD relaxed 32 starts up to 1.5 Å off the site, and DFT the lowest one or two that stayed within 2.4 Å of it and left the other atoms on theirs. Any structure in which whole planes of the film had slid was set aside, even if lower, since these values are for the unfaulted film. The guest may be lower between the atoms, on top of the face, or where a neighbour has filled the site, none of which is sought here, and nor is any barrier.", "known_errors": ["Our check against measurements, mostly quoted ones, had only lone atoms in pure metals, with no halogen and only two on a lattice site. It added the interstitials' zero-point energies. For the deepest H's energy against the enthalpy of solution in the bulk, in 14 cases (H), rev-vdW-DF2 was off by a mean 0.11 eV (24% of their mean size), and by 21% in the changes between them, which met our mark. The first figure is 42% in RPBE, 52% in BEEF-vdW and 23% in r²SCAN+rVV10. For the face's state against the deepest, beside the enthalpy of segregation, in 15 cases (C, S, Si and H), rev-vdW-DF2 was off by a mean 0.29 eV (23% of their mean size), and by 56% in the changes between them, which missed our mark. The first figure is 25% in RPBE, 25% in BEEF-vdW and 30% in r²SCAN+rVV10. Those on a lattice site were off by 0.70 eV (50%) and 0.75 eV (79%), against measurements that we had marked beforehand as weak.", "In random samples, the differences between a case's states and tops moved by a mean 0.01 eV (1% of their mean size) and at most 0.10 eV, in 174 cases, with two more k-points each way in rev-vdW-DF2. Lone atoms' formation energies then moved by a mean 0.01 eV (1% of their mean size) and at most 0.14 eV, in 171 cases. The Bader charges' grid wasn't tested.", "Our DFT code, a second code with its own datasets, differed on the energies between states and tops by a mean 0.02 eV (1% of their mean size) and at most 0.14 eV, in 122 cases, and in r²SCAN+rVV10 by a mean 0.02 eV (1% of their mean size) and at most 0.15 eV, in 122 cases. It didn't repeat the formation energies.", "On lattice sites, a larger slab moved those differences in rev-vdW-DF2 by a mean 0.11 eV (13% of their mean size) and at most 0.53 eV, in 18 cases, and the formation energies by a mean 0.09 eV (5% of their mean size) and at most 0.59 eV, in 20 cases.", "Between the atoms, a larger slab moved those differences in rev-vdW-DF2 by a mean 0.08 eV (4% of their mean size) and at most 0.37 eV, in 9 cases, and the formation energies by a mean 0.05 eV (4% of their mean size) and at most 0.20 eV, in 9 cases.", "With three times the starts, on the same potential, 1 of 119 states and 1 of 15 tops were new or over 0.05 eV lower."], "sites": [{"site_under_the_outermost_atoms_Å": 0.0, "the_guest_lies": "in the site", "formation_energy_eV": {"rev-vdW-DF2": -1.49, "RPBE": -1.0, "BEEF-vdW": -1.43, "r²SCAN+rVV10": -1.42, "range": "0.49 eV, 37% of their mean size", "signs": "agree"}, "energy_over_that_at_4.5_Å_eV": {"rev-vdW-DF2": -1.4, "RPBE": -1.42, "BEEF-vdW": -1.63, "r²SCAN+rVV10": -1.49, "range": "0.23 eV, 15% of their mean size", "signs": "agree"}, "in_rev-vdW-DF2": {"move_off_the_site_Å": 0.61, "height_over_the_clean_face's_outermost_atoms_Å": 0.6, "nearest_neighbours_Å": {"Ir": [2.71, 2.74, 2.77, 2.78], "Si": [2.91]}, "bader_charge_e": 0.57, "largest_move_of_a_film_atom_Å": 0.22, "it_and_its_neighbours_Å": "In 0.00 0.00 0.60; Ir -2.37 0.44 -0.65; Ir 2.36 0.47 -0.71; Ir -0.20 2.30 -0.94; Ir 1.04 -2.04 -0.97; Si -1.30 -1.58 -1.47"}}, {"site_under_the_outermost_atoms_Å": 1.5, "the_guest_lies": "in the site", "formation_energy_eV": {"rev-vdW-DF2": 0.06, "RPBE": 0.59, "BEEF-vdW": 0.3, "r²SCAN+rVV10": 0.22, "range": "0.53 eV, 181% of their mean size", "signs": "agree"}, "energy_over_that_at_4.5_Å_eV": {"rev-vdW-DF2": 0.16, "RPBE": 0.17, "BEEF-vdW": 0.1, "r²SCAN+rVV10": 0.15, "range": "0.07 eV, 48% of their mean size", "signs": "agree"}, "in_rev-vdW-DF2": {"move_off_the_site_Å": 0.32, "height_over_the_clean_face's_outermost_atoms_Å": -1.62, "nearest_neighbours_Å": {"Ir": [2.62, 2.63, 2.63, 2.64, 2.66, 2.68], "Si": [2.75, 2.99]}, "bader_charge_e": 0.69, "largest_move_of_a_film_atom_Å": 0.44, "it_and_its_neighbours_Å": "In 0.00 0.00 -1.62; Ir 0.86 -2.21 -0.50; Ir 2.25 0.40 -0.31; Ir -0.64 -1.00 -3.97; Ir -0.21 2.43 -0.60; Ir 0.72 1.59 -3.63; Ir -2.37 0.50 -0.48; Si -1.39 -1.63 0.10; Si -2.77 -0.53 -2.62"}}, {"site_under_the_outermost_atoms_Å": 2.7, "the_guest_lies": "in the site", "formation_energy_eV": {"rev-vdW-DF2": -0.24, "RPBE": 0.25, "BEEF-vdW": -0.05, "r²SCAN+rVV10": -0.15, "range": "0.49 eV, 284% of their mean size", "signs": "differ"}, "energy_over_that_at_4.5_Å_eV": {"rev-vdW-DF2": -0.14, "RPBE": -0.17, "BEEF-vdW": -0.25, "r²SCAN+rVV10": -0.22, "range": "0.11 eV, 56% of their mean size", "signs": "agree"}, "in_rev-vdW-DF2": {"move_off_the_site_Å": 0.23, "height_over_the_clean_face's_outermost_atoms_Å": -2.45, "nearest_neighbours_Å": {"Ir": [2.61, 2.64, 2.65, 2.69, 2.7, 2.71], "Si": [2.92, 2.97]}, "bader_charge_e": 0.8, "largest_move_of_a_film_atom_Å": 0.49, "it_and_its_neighbours_Å": "In 0.00 0.00 -2.45; Ir 0.57 1.08 -0.13; Ir -0.91 2.19 -3.62; Ir 0.26 -2.44 -3.47; Ir -0.79 -1.53 -0.37; Ir -2.27 -0.42 -3.83; Ir 2.39 -0.49 -3.63; Si 1.37 1.60 -4.47; Si 2.72 0.60 -1.41"}}, {"site_under_the_outermost_atoms_Å": 4.5, "the_guest_lies": "in the site", "formation_energy_eV": {"rev-vdW-DF2": -0.09, "RPBE": 0.42, "BEEF-vdW": 0.2, "r²SCAN+rVV10": 0.07, "range": "0.51 eV, 262% of their mean size", "signs": "differ"}, "in_rev-vdW-DF2": {"move_off_the_site_Å": 0.43, "height_over_the_clean_face's_outermost_atoms_Å": -4.46, "nearest_neighbours_Å": {"Ir": [2.61, 2.63, 2.66, 2.67, 2.68, 2.69], "Si": [2.88, 2.96]}, "bader_charge_e": 0.73, "largest_move_of_a_film_atom_Å": 0.6, "it_and_its_neighbours_Å": "In 0.00 0.00 -4.46; Ir -0.61 -0.97 -6.80; Ir 0.98 -2.19 -3.40; Ir -0.26 2.44 -3.43; Ir -2.36 0.48 -3.29; Ir 0.75 1.61 -6.47; Ir 2.35 0.40 -3.21; Si -1.34 -1.64 -2.51; Si -2.74 -0.50 -5.48"}}], "doubts": ["Some of these results are doubtful; see the notes after them."], "notes_on_the_results": {"doubts": ["The state at 1.5 Å isn't the lowest that was found. A structure with the guest over 2.4 Å from the site lies 0.11 eV lower, in rev-vdW-DF2 on the structures' mesh, and such structures weren't sought for themselves.", "The state at 4.5 Å has a whole plane of the film shifted sideways by 0.4 Å, so its energy may depend on the slab's size."]}, "run_times": ["rev-vdW-DF2 single points on a crystal at several volumes in VASP, 2 runs (2 to 8 atoms): 395 to 931 s each on 16 vCPUs (AMD EPYC).", "RPBE single points on a crystal at several volumes in VASP, 2 runs (2 to 8 atoms): 23 to 225 s each on 16 vCPUs (AMD EPYC).", "BEEF-vdW single points on a crystal at several volumes in VASP, 2 runs (2 to 8 atoms): 395 to 875 s each on 16 vCPUs (AMD EPYC).", "r²SCAN+rVV10 single points on a crystal at several volumes in VASP, 2 runs (2 to 8 atoms): 367 to 589 s each on 16 vCPUs (AMD EPYC).", "a search with the learned potential PET-MAD, 5 runs (64 atoms): 42 to 78 s each on 16 vCPUs (AMD EPYC, Intel Xeon).", "rev-vdW-DF2 relaxation of a slab in VASP, with the learned potential PET-MAD choosing the steps, 7 runs (64 atoms): 676 to 1,583 s each on 16 vCPUs (AMD EPYC).", "rev-vdW-DF2 single point on a slab in VASP, with Bader's charges by critic2, 5 runs (64 atoms): 385 to 665 s each on 16 vCPUs (AMD EPYC, Intel Xeon).", "RPBE, BEEF-vdW and r²SCAN+rVV10 single points on a slab in VASP, 5 runs (64 atoms): 1,729 to 3,943 s each on 16 vCPUs (AMD EPYC, Intel Xeon).", "rev-vdW-DF2 test for spin in VASP, 5 runs (64 atoms): 784 to 1,320 s each on 16 vCPUs (AMD EPYC, Intel Xeon).", "rev-vdW-DF2 relaxation of a molecule, and its single points in four functionals, in VASP, 2 runs (2 to 4 atoms): 132 to 344 s each on 16 vCPUs (AMD EPYC)."]}